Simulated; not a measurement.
{"formula": "LiVP2O7", "space_group": "P2_1", "property": "band gap", "method": {"name": "HSE06, without phonons or spin–orbit coupling", "program": "dft", "known_error": "In our tests on seven magnetic oxides of Ti or V, HSE06's gap was 0.9 to 2.2 eV wider than the measured one."}, "notes": ["The least direct gap is taken within one spin.", "HSE06's band edges were sought on its k-mesh, at points where the ground state's bands lie at or near their edges, and where its own levels pointed to a narrower gap. So a place that symmetry doesn't fix is usually taken from those bands, and is only rough.", "Excitations within a partly filled d shell can absorb light far below this gap.", "Coordinates of k are in the reciprocal axes of the conventional cell.", "The remaining notes are on the crystal's structure and ground state.", "r²SCAN+U can choose the wrong magnetic order, or give one to a crystal that really has none."], "structure": {"cell": {"a": 4.819, "b": 8.16, "c": 6.989, "beta": 108.83}, "sites": [["Li", "2a", 0.1733, 0, 0.1685], ["V", "2a", 0.2143, 0.359, 0.2275], ["P", "2a", 0.213, 0.0733, 0.5853], ["P", "2a", 0.4025, 0.6798, 0.0244], ["O", "2a", 0.0506, 0.5345, 0.3505], ["O", "2a", 0.1341, 0.1586, 0.3827], ["O", "2a", 0.1885, 0.8229, 0.9809], ["O", "2a", 0.2477, 0.516, 0.0072], ["O", "2a", 0.3898, 0.1819, 0.0999], ["O", "2a", 0.3997, 0.9216, 0.5888], ["O", "2a", 0.4058, 0.2064, 0.7439]], "relaxed_in": "r²SCAN+U (U = 1 eV on V)", "starting_structure": "a calculated one from the Materials Project"}, "values": {"band_gap_eV": 3.32, "gap_type": "indirect", "valence_top_at": "zone-boundary point k = (0.5, 0, −0.5)", "conduction_bottom_at": "near k = (0.08, 0, −0.34)", "least_direct_gap_eV": 3.37, "least_direct_gap_at": "zone-boundary point k = (0.5, 0, −0.5)", "sizes_of_the_largest_moments_within_atomic_spheres_μB": {"V": 1.55}}, "ground_state": {"method": "r²SCAN+U", "program": "dft", "energy_above_hull_meV_per_atom": 0, "band_gap_eV": 1.7, "magnetic_order": "ferromagnetic"}, "notes_on_the_results": {"notes": ["Both edges belong to the majority spin."]}, "run_times": {"this_property": ["HSE06 single point with band energies (22 atoms, 45 k-points, bands at 9 k-points, spin-polarised): 1.9 min on 16 vCPUs (AMD EPYC)."]}}